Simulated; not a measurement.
{"formula": "Li3La2CeS6", "space_group": "C2/m", "property": "effective masses", "method": {"name": "r²SCAN without spin–orbit coupling or phonons, as the bare bands' conductivity masses, averaged over each edge's carriers at 300 K", "program": "The DFT code and BoltzTraP2 26.3.1", "known_error": "We have no test on magnets or on bands as narrow as its holes', whose masses depend strongly on the functional, and whose real carriers often hop as small polarons."}, "notes": ["A carrier's mass is the harmonic mean over directions.", "The distance to the next band is the least at one k-point, among the states within 0.1 eV of the edge.", "A density-of-states mass is that of one band with both spins which would hold as many carriers.", "The moments are held in their order, which a real crystal may have lost at 300 K. Another order, even of nearly the same energy, can halve or double a heavy mass.", "Values are capped at 50 mₑ. A heavier mass is only rough, and the interpolation's noise can make it far too light.", "Coordinates of k are in the reciprocal axes of the conventional cell.", "The remaining notes are on the crystal's structure and ground state.", "r²SCAN leaves the 4f electron of trivalent Ce at the Fermi level, which can make an insulator a metal. A partly filled 4f shell has several states in r²SCAN, and a calculation can end in one that is up to 0.1 eV per atom above the lowest.", "Beside the open 4f shell of trivalent Ce, Eu or Yb, the gap in r²SCAN usually opens at the 4f levels, and was 4 to 8 times too narrow in our tests on five oxides.", "r²SCAN can choose the wrong magnetic order, or give one to a crystal that really has none."], "caution": "Some of these results are doubtful; see the notes after them.", "structure": {"cell": {"a": 7.172, "b": 12.439, "c": 6.641, "beta": 110.99}, "sites": [["Li", "2a", 0, 0, 0], ["Li", "4g", 0, 0.3402, 0], ["La", "4h", 0, 0.1672, 0.5], ["Ce", "2d", 0, 0.5, 0.5], ["S", "4i", 0.2549, 0, 0.7563], ["S", "8j", 0.2499, 0.3352, 0.7565]], "relaxed_in": "r²SCAN", "starting_structure": "a calculated one from the Alexandria database"}, "values": {"electron_mass_mₑ": 0.7, "electron_masses_by_direction_mₑ": {"normal to the ab plane": 0.6, "along a": 0.76, "along b": 0.76}, "electron_density_of_states_mass_mₑ": 1.0, "effective_density_of_conduction_states_at_300_K_per_cm3": 2.6e+19, "conduction_bottom_at": "zone-boundary point k = (0.5, 0.5, −0.5)", "distance_to_the_next_conduction_band_of_its_spin_eV": 0.17, "distance_to_the_conduction_bottom_of_the_other_spin_eV": 0.06, "hole_mass_mₑ": "over 50", "hole_masses_by_direction_mₑ": {"at 13° from c": "over 50", "along b": "over 50", "at 13° from the normal to the bc plane": "over 50"}, "hole_density_of_states_mass_mₑ": 20, "effective_density_of_valence_states_at_300_K_per_cm3": 2.3e+21, "valence_top_at": "Γ", "distance_to_the_next_valence_band_of_its_spin_eV": 1.89, "distance_to_the_valence_top_of_the_other_spin_eV": 1.86}, "ground_state": {"method": "r²SCAN", "program": "dft", "energy_above_hull_meV_per_atom": 56, "magnetic_order": "ferromagnetic", "kind_of_order_is_decided_in_this_method": false}, "notes_on_the_results": {"notes": ["The conduction band comes within 0.02 eV of its bottom at the zone-boundary point k = (0, 1, 0) too.", "The valence band comes within 0.02 eV of its top at the zone-boundary point k = (0, 1, 0) too.", "Holes, whose edge lies at Γ: 210 mₑ at 13° from c, 500 along b and 580 at 13° from the normal to the bc plane, with a harmonic mean of 360. Their band comes within 0.02 eV of that edge at the zone-boundary point k = (0, 1, 0), where the gap counts as direct. Their density-of-states mass, that of one band with both spins which would hold as many carriers as all their valleys do, is 20.2 mₑ. At the edge's own wavevector, the next band of its spin lies 1.90 eV lower. Among the states within 0.1 eV of the edge, that vertical distance falls to about 1.89 eV. The other spin's edge lies about 1.86 eV lower.", "The gap of these bands, 0.71 eV, is well under HSE06's, 2.71, so their edges may be other states than the real ones, or have other shapes.", "The conduction band may be cerium's 4f, which r²SCAN misplaces.", "The remaining notes are on the crystal's structure and ground state.", "The magnetic order is undecided, since the lowest states are too close to rank with confidence."]}, "run_times": {"this_property": ["r²SCAN single point with band energies, 6 runs (12 atoms, 160 k-points, spin-polarised): from 21 s (bands at 64 k-points) to 61 s (bands at 258 k-points) on 16 vCPUs (Intel Xeon), summing to 4.0 min.", "BoltzTraP2, band interpolation and Boltzmann transport (12 atoms, 8 bands, 625 irreducible k-points): 27 s on 4 vCPUs (Intel Xeon).", "Together these used 66 vCPU-minutes."]}}